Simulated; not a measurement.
{"property": "core-level binding energies and their shifts (XPS)", "surface": "bare Si(100), with buckled dimers (p(2×2))", "species": "SOCl2 (thionyl chloride), after a reaction on the surface. It is split into OS (bonded to the surface's Si) and 2 × Cl (bonded to the surface's Si). Within the adsorbate 2 S–Cl bonds opened.", "structure_from": "r²SCAN+rVV10 in our DFT code relaxed it, after a search with a learned potential. That search was for the whole adsorbate and met this product on the way, so other products may lie lower, and the barrier to it wasn't calculated. In that functional it lies at -6.81 eV from the clean slab and the free adsorbate.", "series": ["Core levels of the products of the adsorption of chlorinating gases on bare Si(100), with buckled dimers (p(2×2)), changing the gas", "Core levels of the products of the adsorption of compounds of S on bare Si(100), with buckled dimers (p(2×2)), changing the ligands", "Core levels of the products of the adsorption of SOCl2 on Si(100), changing how the surface is ended"], "slab": "The slab was cut from the bulk crystal, with 7 atomic layers and an H-capped back. The lowest 2 layers and their H are held. Here its cell has 56 Si, 16 H, S, O and 2 Cl in all, on 1.18 nm², which makes 0.85 of the added species per nm². The p(2×2) buckling stands in for the real face's closely related c(4×2).", "definition": "A binding energy is the energy that takes one electron out of that atom's core shell, with the other electrons relaxed and the nuclei held, as in the main line of an X-ray photoelectron spectrum (XPS). It counts from the clean face's vacuum level, with the substrate's own lines held where they are on the clean face, as spectra are aligned in practice. A measured spectrum counts from the sample's Fermi level, and so lies several eV lower, so it's the distances between the lines here, the substrate's included, that compare with one. A shift is this line less the other, so that a positive one is a higher binding energy. Its initial-state part is the change in the depth of the shell's Kohn–Sham level without a hole, and its final-state part is the rest, which is negative where the hole is better screened. Satellites, multiplets and vibrations are left out.", "method": "Plane-wave PAW DFT in VASP 6.6.1, in r²SCAN, HSE06 and PBEsol, all on that one structure, with a cutoff of 450 eV, real-space projectors, Gaussian smearing of 0.05 eV, a shifted 2×2 mesh, and the Coulomb kernel cut off across the vacuum. The PAW files are Si_GW, H, S_GW, O and Cl_GW. Each energy is the difference of two self-consistent total energies, with and without the hole (ΔSCF). The hole is spherical and has no spin, and the rest of the core is frozen. The runs have no spin. The electron leaves the slab. Our own classical correction turns the thin slab, with a hole in every cell, into a thick solid with one hole. It treats the hole as a charge in a layered dielectric (after Komsa and Pasquarello, Phys. Rev. Lett. 110, 095505, 2013), whose permittivity is the slab's own answer to a field in r²SCAN. With a hole the bands' fillings are held, with few or no empty bands, so VASP's warnings of too few bands and of their order are expected. The energy is minimised until a step gains under 3 meV, or for at most 16 steps (twice, if those still gain over 30), in PBEsol from the ground state's orbitals, and then in each other functional from the last one's. That aims at the state which grows out of the ground state, though where the hole pulls an empty level down, electrons can drift into it. HSE06 took one point of that mesh, plus r²SCAN's change from there to the whole mesh. Charges are Bader's, from critic2, and count the hole's own. They're only a rough guide to a shift, since a hole makes its atom's basin swell, and the border between two atoms of one element moves easily. So a species' gain of Bader electrons overstates what the hole draws from the slab, most of all where its atom is bonded to the surface. A bond here is a distance within about 0.4 Å of the sum of two covalent radii.", "scale": "The calculation gives only differences, so each functional is made to match one measured line of each element, which no shift depends on: Cl 2p3/2 at 207.39 eV in HCl gas (as given by Beach, 1985); S 2p3/2 at 170.2 eV in H2S gas (as given by Jolly, 1980); O 1s at 539.9 eV in H2O gas (as given by Ozaki et al., 2016); Si 2p3/2 at 107.1 eV in SiH4 gas (our estimate from the 107.3 eV that Ozaki et al., 2016 give for Si 2p, which we take for the doublet's centre).", "known_errors": "Our lab check was on bare and ended faces of Si, Ge, diamond and SiC, small organic molecules on Si and Ge, and bare III–V faces. r²SCAN missed 31 measured shifts between two lines of one element in one sample by 0.12 eV on average, or 25% of their mean size (HSE06 by 0.12 eV and PBEsol by 0.14 eV), and by 0.6 at most, and had the right sign in 24 of the 25 of 0.2 eV or more. It missed 6 distances between lines of unlike elements by 0.17 eV on average, or 0.06% (HSE06 by 0.16 eV and PBEsol by 0.24 eV), and by 0.3 at most. In a change of those from one species or surface to another it missed by 0.23 eV, or 25% of the changes' mean size. That met our own marks. It had no case like this one, with such a species on this sort of substrate, so these values' errors may be larger. On the molecules by which we chose the PAW files, r²SCAN's shifts differed on average from those of all-electron PySCF, whose whole core relaxes, by 0.09 eV for Cl (3%; 7 molecules; 0.03 eV in the final-state part alone), 0.29 eV for S (6%; 6 molecules; 0.05 eV in the final-state part alone), 0.03 eV for O (2%; 8 molecules; 0.05 eV in the final-state part alone) and 0.18 eV for Si (7%; 6 molecules; 0.11 eV in the final-state part alone). In tests on a few insulators and semiconductors, a line moved by 0.03 eV on average and 0.16 at most with the holes twice as far apart, at the same coverage (21 holes, in PBEsol); by 0.03 eV on average and 0.10 at most with a thicker slab (9 holes, in PBEsol); by 0.01 eV on average and 0.08 at most with a finer k-mesh (15 holes, in PBEsol); by 0.03 eV on average and 0.13 at most with a cutoff of 600 eV and exact projectors (9 holes, in r²SCAN). No shift of a surface species from a free molecule was checked against measurements, and such a one also has the error of the face's vacuum level. The lines are for this coverage, and include the field of the species in the other cells. In three PBEsol tests outside metals, a quarter of the coverage moved a line by 0.14 to 0.37 eV, or 14 to 27% of the species' change to the vacuum level. A line also depends on its structure: bonds 0.02 Å shorter moved one molecule's Hf 4f by 0.22 eV.", "substrate": {"about": "Its own lines are of a hole on one atom near the clean slab's middle, which is only 4 Å under its outermost atoms, moved by their initial-state shifts to the mean of that element's atoms there.", "binding_energy_eV": {"Si 2p3/2": {"r²SCAN": 104.24, "HSE06": 104.29, "PBEsol": 104.34}}, "standard_deviation_of_those_atoms'_levels_in_r²SCAN_eV": {"Si": 0.17}, "electronic_permittivity_in_the_slab's_middle_in_r²SCAN": 12.1, "change_of_the_vacuum_level_from_the_clean_face's_in_r²SCAN_eV": 0.36}, "lines": [{"line": "Cl 2p3/2", "atom": "Cl1", "which_is": "Cl, bonded to Si of the surface", "atoms_like_it_with_itself": 2, "bond_lengths_ang": {"surface Si": [2.07]}, "height_over_the_clean_face's_outermost_heavy_atom_ang": 1.7, "binding_energy_eV": {"r²SCAN": 203.94, "HSE06": 203.87, "PBEsol": 203.88}, "shifts": [{"from": "free SOCl2's Cl bonded to S", "eV": {"r²SCAN": -2.49, "HSE06": -2.58, "PBEsol": -2.55}, "initial-state_part_in_r²SCAN_eV": -0.83, "final-state_part_in_r²SCAN_eV": -1.66}], "in_r²SCAN": {"bader_charge_without_and_with_the_hole_e": [-0.75, -0.02], "species'_gain_of_bader_electrons_with_the_hole": 0.23, "range_of_the_like_atoms'_initial-state_shifts_from_this_one_eV": [0.0, 0.07], "correction_for_the_hole's_images_already_included_eV": 2.58}}, {"line": "S 2p3/2", "atom": "S2", "which_is": "S in OS, bonded to O, and to Si of the surface", "atoms_like_it_with_itself": 1, "bond_lengths_ang": {"O": [1.71], "surface Si": [2.2]}, "height_over_the_clean_face's_outermost_heavy_atom_ang": 1.5, "doubt": "Its energy was slow to settle, probably as electrons drifted into a level that the hole pulls down. So every functional's value may include some or all of that transfer, and a measured line may be split, or lie higher. ", "binding_energy_eV": {"r²SCAN": 167.73, "HSE06": 167.83, "PBEsol": 167.67}, "shifts": [{"from": "free SOCl2's S bonded to O and 2 Cl", "eV": {"r²SCAN": -6.66, "HSE06": -6.75, "PBEsol": -6.49}, "initial-state_part_in_r²SCAN_eV": -3.74, "final-state_part_in_r²SCAN_eV": -2.92}], "in_r²SCAN": {"bader_charge_without_and_with_the_hole_e": [-0.09, 0.03], "species'_gain_of_bader_electrons_with_the_hole": 0.54, "correction_for_the_hole's_images_already_included_eV": 2.42}}, {"line": "O 1s", "atom": "O3", "which_is": "O in OS, bonded to S, and to Si of the surface", "atoms_like_it_with_itself": 1, "bond_lengths_ang": {"S": [1.71], "surface Si": [1.68]}, "height_over_the_clean_face's_outermost_heavy_atom_ang": 1.1, "binding_energy_eV": {"r²SCAN": 536.35, "HSE06": 536.29, "PBEsol": 536.33}, "shifts": [{"from": "free SOCl2's O bonded to S", "eV": {"r²SCAN": -2.79, "HSE06": -2.77, "PBEsol": -2.87}, "initial-state_part_in_r²SCAN_eV": -0.39, "final-state_part_in_r²SCAN_eV": -2.4}], "in_r²SCAN": {"bader_charge_without_and_with_the_hole_e": [-1.32, -0.81], "species'_gain_of_bader_electrons_with_the_hole": 0.44, "correction_for_the_hole's_images_already_included_eV": 2.43}}, {"line": "Si 2p3/2", "atom": "Si4", "which_is": "surface Si bonded to 3 Si, and to Cl of the species", "atoms_like_it_with_itself": 2, "bond_lengths_ang": {"Si": [2.35, 2.36, 2.42], "species Cl": [2.07]}, "height_over_the_clean_face's_outermost_heavy_atom_ang": -0.3, "binding_energy_eV": {"r²SCAN": 105.02, "HSE06": 105.08, "PBEsol": 105.04}, "shifts": [{"from": "the substrate's own line", "eV": {"r²SCAN": 0.78, "HSE06": 0.79, "PBEsol": 0.7}, "initial-state_part_in_r²SCAN_eV": 0.56, "final-state_part_in_r²SCAN_eV": 0.22}], "in_r²SCAN": {"bader_charge_without_and_with_the_hole_e": [0.63, -0.51], "range_of_the_like_atoms'_initial-state_shifts_from_this_one_eV": [0.0, 0.12], "correction_for_the_hole's_images_already_included_eV": 2.34}}, {"line": "Si 2p3/2", "atom": "Si5", "which_is": "surface Si bonded to 3 Si, and to O of the species", "atoms_like_it_with_itself": 1, "bond_lengths_ang": {"Si": [2.32, 2.4, 2.42], "species O": [1.68]}, "height_over_the_clean_face's_outermost_heavy_atom_ang": -0.3, "binding_energy_eV": {"r²SCAN": 105.1, "HSE06": 105.17, "PBEsol": 105.1}, "shifts": [{"from": "the substrate's own line", "eV": {"r²SCAN": 0.86, "HSE06": 0.88, "PBEsol": 0.75}, "initial-state_part_in_r²SCAN_eV": 0.61, "final-state_part_in_r²SCAN_eV": 0.25}], "in_r²SCAN": {"bader_charge_without_and_with_the_hole_e": [0.77, -0.24], "correction_for_the_hole's_images_already_included_eV": 2.32}}, {"line": "Si 2p3/2", "atom": "Si6", "which_is": "surface Si bonded to 3 Si, and to S of the species", "atoms_like_it_with_itself": 1, "bond_lengths_ang": {"Si": [2.33, 2.41, 2.42], "species S": [2.2]}, "height_over_the_clean_face's_outermost_heavy_atom_ang": -0.3, "binding_energy_eV": {"r²SCAN": 104.65, "HSE06": 104.73, "PBEsol": 104.7}, "shifts": [{"from": "the substrate's own line", "eV": {"r²SCAN": 0.4, "HSE06": 0.44, "PBEsol": 0.36}, "initial-state_part_in_r²SCAN_eV": 0.31, "final-state_part_in_r²SCAN_eV": 0.09}], "in_r²SCAN": {"bader_charge_without_and_with_the_hole_e": [0.56, -0.76], "correction_for_the_hole's_images_already_included_eV": 2.35}}], "agreement_of_the_functionals": {"shifts_whose_sign_they_agree_on": 6, "shifts_whose_sign_they_disagree_on": 0, "their_mean_span": "0.12 eV, or 5% of the shifts' mean size"}, "clean_face's_top_atoms'_binding_energies_in_r²SCAN_eV": ["Si bonded to 3 Si, 0.0 Å deep: 103.74", "Si bonded to 4 Si, 1.5 Å deep: 104.27", "Si bonded to 3 Si, 0.7 Å deep: 104.46"], "structure": {"about": "In Å, with z along the outward normal. The atoms with lines are numbered, and the rest of the species and the slab's nearest atoms follow.", "cell_ang": [[10.872, 0.0, 0.0], [0.0, 10.872, 0.0], [0.0, 0.0, 21.0]], "atoms": ["Cl1 0.00 0.00 0.00", "S2 4.44 -0.93 -0.17", "O3 3.20 -2.04 -0.55", "Si4 0.46 -0.51 -1.95", "Si5 2.32 -2.05 -1.98", "Si6 4.74 0.32 -1.96", "Cl 2.65 2.70 -0.03", "Si 3.16 2.13 -1.96", "Si 3.93 -1.28 -3.45", "Si 1.34 1.28 -3.19", "Si -1.34 -1.51 -3.09", "Si 1.35 -3.99 -3.02", "Si 6.67 1.36 -3.00", "Si 0.00 -2.73 -4.58", "Si 2.59 0.05 -4.77", "Si 5.39 2.60 -4.58"]}, "run_times": ["the ground state of a slab in VASP, in PBEsol and then r²SCAN, with its answer to a field (76 atoms): 344 s on 16 vCPUs (Intel Xeon).", "the ground state of a slab in VASP, in PBEsol and then r²SCAN and then HSE06 (76 atoms): 444 s on 16 vCPUs (AMD EPYC).", "a core hole of a slab in VASP, in PBEsol and then r²SCAN, 6 runs (76 atoms): 169 to 306 s each on 16 vCPUs (AMD EPYC, Intel Xeon).", "a core hole of a slab in VASP, in PBEsol and then r²SCAN and then HSE06, 6 runs (76 atoms): 292 to 568 s each on 16 vCPUs (AMD EPYC, Intel Xeon)."]}